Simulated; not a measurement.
{"formula": "CaMg7", "space_group": "Fm-3m", "property": "optical response and colour of a metal", "method": {"name": "r²SCAN", "program": "dft", "known_error": "In our tests on 21 metals, its reflectance near 633 nm missed the measured one by 4 percentage points in the median, but by 19 to 28 in copper, TiN and AuAl₂, and in an earlier test by 38 in VN."}, "notes": ["The spectrum is that of independent particles, without local fields or spin–orbit coupling. The free electrons' damping isn't calculated, but taken as 0.1 eV. The transitions between bands are smeared by 0.1 eV, and their lifetimes, which would smooth peaks and dips, are left out.", "A reflectance is a flat surface's at normal incidence, and the colour is that of its mirror reflection in daylight. They and ε are means over polarisations. The film is free-standing and has that mean ε, and the sunlight is AM1.5G. The sphere is far smaller than the wavelength, and a value for a range is a mean over photon energy.", "The lowest plasmon is taken as the first energy at which ε₁ rises through zero with an ε₂ under 2, or under 5 if that zero is sharp. The strongest peak of energy loss can lie far higher. Over 8 eV ε₁ often grazes zero, so the plasmon can be many eV wide, and another zero could have counted. Its energy hasn't been tested against measurement."], "caution": "The crystal's structure or ground state is in some doubt; see the notes after the results.", "structure": {"cell": {"a": 9.297}, "sites": [["Ca", "4a", 0, 0, 0], ["Mg", "4b", 0.5, 0.5, 0.5], ["Mg", "24d", 0, 0.25, 0.25]], "relaxed_in": "r²SCAN", "starting_structure": "a calculated one from the Alexandria database"}, "values": {"unscreened_plasma_energy_of_free_electrons_eV": 7.16, "lowest_plasmon_eV": 10.44, "interband_onset_eV": null, "reflectance_percent": {"450 nm": 83, "550 nm": 89, "633 nm": 92, "650 nm": 92}, "permittivity_at_633_nm": {"ε1": -21, "ε2": 4.4}, "interband_ε2": {"0.5 eV": 121, "0.75 eV": 34, "1 eV": 19, "1.25 eV": 9.7, "1.5 eV": 7.4, "2 eV": 3.6, "3 eV": 2.9, "5 eV": 1.0}, "plasmonic_quality_−ε1/ε2_at_633_nm": 4.7, "colour_CIELAB": {"L*": 95, "a*": 0, "b*": 4, "C*": 4}, "sunlight_absorbed_by_an_opaque_piece_percent": 10, "daylight_through_a_10_nm_film_percent": 41, "absorption_of_a_small_sphere_in_water_um2_per_um3": {"400 to 700 nm": 13, "700 to 1350 nm": 0.96}, "mean_interband_ε2_from_800_to_2500_nm": 28}, "ground_state": {"method": "r²SCAN", "program": "dft", "energy_above_hull_meV_per_atom": 92, "magnetic_order": "none"}, "notes_on_the_results": {"notes": ["With the transitions between bands, the lowest plasmon lies at 10.44 eV, where the mean ε₁ rises through zero and ε₂, with the free electrons' part, is 0.09.", "The mean ε₂ of the transitions between bands is already over 1 at 0.3 eV, the lowest energy that is looked at, so no onset is given. A clear window, in which it stays under 1 just above the plasmon, is looked for only where the plasmon lies under 5 eV.", "Between 0.5 and 5 eV, a small sphere of it in water absorbs with its most prominent peak at 4.89 eV, where its cross-section for each volume is 451 μm² per μm³ and ε is −3.3 + 1.1i. The sphere's plasmon needs ε₁ near −3.5 and a small ε₂.", "The remaining notes are on the crystal's structure and ground state.", "Another structure of this formula, one from the Materials Project in space group P-6m2, lies 26 meV per atom below the crystal."]}, "run_times": {"this_property": ["r²SCAN single point with independent-particle optics (8 atoms, 7×7×7 k-mesh, 104 bands, k·p interpolation between the k-points): 51 s on 4 vCPUs (Intel Xeon)."]}}